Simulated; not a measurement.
{"formula": "HgIn2Te4", "space_group": "I-4", "property": "the band gap in the modified Becke–Johnson potential, a semilocal stand-in for a hybrid", "method": {"name": "the mBJ potential, starting from the crystal as relaxed in r²SCAN+rVV10", "program": "VASP 6.6.1", "run_in": "mBJ", "in_general": "Tran and Blaha's potential (2009) is made for gaps. It is self-consistent on the ground state's structure and magnetic order, without spin–orbit coupling. In our tests against measured gaps, it erred by 0.2 eV without bias for 29 common s–p semiconductors, where r²SCAN was 0.55 too low. mBJ averaged 0.7 too low for wide-gap insulators, 0.4 for empty d shells and 1.3 for copper(I). Open d shells can be far off. VASP gives the potential and its levels, and our own scripts find the band edges.", "caveats": ["The authors of mBJ fitted its two parameters to the measured band gaps of 23 solids, and this crystal may have been among them.", "Two orderings of Hg and In have been reported. This is the one in I-4, and the one in I-42m is calculated apart."]}, "values": {"band_gap_in_mBJ_in_eV": 1.23, "excess_of_the_least_direct_gap_over_the_band_gap_in_mBJ_in_eV": 0}, "structure": {"cell": {"a": 6.284, "c": 12.457}, "sites": [["Hg", "2a", 0, 0, 0], ["In", "2b", 0, 0, 0.5], ["In", "2c", 0, 0.5, 0.25], ["Te", "8g", 0.2221, 0.2732, 0.6383]], "relaxed_in": "r²SCAN+rVV10", "starting_structure": "a measured one from the Crystallography Open Database"}, "notes_on_the_results": {"notes": ["Band gap in mBJ, by VASP, on the structure that r²SCAN+rVV10 gave: 1.23 eV, direct, at Γ.", "The potential's strength c, which follows from the cell's mean of |∇ρ|/ρ, is 1.23. Becke and Johnson's own potential has c = 1.", "Band gap in r²SCAN+rVV10 itself, by our DFT code in the ground state: 0.96 eV, direct, at Γ."]}, "run_times": {"this_calculation": ["VASP, mBJ ground state and band-edge search (7 atoms, 75 k-points): 92 s on 16 vCPUs (AMD EPYC)."]}}